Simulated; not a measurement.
{"formula": "La2Zn2O5", "space_group": "Pnma", "property": "effective masses", "method": {"name": "r²SCAN without spin–orbit coupling or phonons, as the bare bands' conductivity masses, averaged over each edge's carriers at 300 K", "program": "The DFT code and BoltzTraP2 26.3.1", "known_error": "In our tests against HSE06 with spin–orbit coupling, r²SCAN's mean masses were 8% off for the electrons of 12 semiconductors and 13% off for the holes of nine, which were mostly too light."}, "notes": ["A carrier's mass is the harmonic mean over directions.", "The distance to the next band is the least at one k-point, among the states within 0.1 eV of the edge.", "Values are capped at 50 mₑ. A heavier mass is only rough, and the interpolation's noise can make it far too light.", "The remaining notes are on the crystal's structure and ground state.", "The gap of an oxide of Zn, Cd, In or tetravalent Sn in r²SCAN is often half the real one."], "structure": {"cell": {"a": 5.544, "b": 15.869, "c": 5.682}, "sites": [["La", "8d", 0.0288, 0.1133, 0.4882], ["Zn", "4a", 0, 0, 0], ["Zn", "4c", 0.044, 0.25, 0.9486], ["O", "4c", 0.3992, 0.25, 0.8777], ["O", "8d", 0.0353, 0.6415, 0.919], ["O", "8d", 0.2856, 0.0174, 0.7878]], "relaxed_in": "r²SCAN", "starting_structure": "a calculated one from the Materials Project"}, "values": {"electron_mass_mₑ": 0.47, "electron_masses_by_direction_mₑ": {"along b": 0.45, "along a": 0.47, "along c": 0.51}, "electron_density_of_states_mass_mₑ": 0.47, "effective_density_of_conduction_states_at_300_K_per_cm3": 8e+18, "conduction_bottom_at": "Γ", "distance_to_the_next_conduction_band_eV": 0.52, "hole_mass_mₑ": 0.95, "hole_masses_by_direction_mₑ": {"along a": 0.58, "along c": 0.69, "along b": "over 50"}, "hole_density_of_states_mass_mₑ": 2.2, "effective_density_of_valence_states_at_300_K_per_cm3": 8e+19, "valence_top_at": "Γ", "distance_to_the_next_valence_band_eV": 0.0}, "ground_state": {"method": "r²SCAN", "program": "dft", "energy_above_hull_meV_per_atom": 52, "magnetic_order": "none"}, "notes_on_the_results": {"notes": ["Holes, whose edge lies at Γ: 0.58 mₑ along a, 0.69 along c and 2000 along b, with a harmonic mean of 0.95. Their density-of-states mass, with all bands and valleys, is 2.17 mₑ. Two bands meet at the edge, to within 5 meV."]}, "run_times": {"this_property": ["r²SCAN single point with band energies, 6 runs (36 atoms, 18 k-points): from 17 s (bands at 33 k-points) to 1.9 min (bands at 320 k-points) on 16 vCPUs (AMD EPYC), summing to 4.7 min.", "BoltzTraP2, band interpolation and Boltzmann transport (36 atoms, 4 bands, 232 irreducible k-points): 5 s on 4 vCPUs (AMD EPYC).", "Together these used 75 vCPU-minutes."]}}